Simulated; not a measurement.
{"formula": "TiPt2Cu2", "space_group": "C2/m", "property": "Bader charges", "method": {"name": "r²SCAN, with Bader's analysis of the density", "program": "our DFT code", "known_error": "In our tests on over 100 crystals, our DFT code's and VASP's mean charges of an element differed by 0.01 e in the median, and by about 0.3 e at most, in perchlorates, where our DFT code's match a calculation with all the electrons."}, "notes": ["A Bader charge is not an oxidation state: in a salt it's usually smaller, and in an alloy it also counts how the atoms share the space.", "Our own script averages the atoms' charges, and gives any maximum of the density on a bond between two like atoms of a non-metal or metalloid to those atoms.", "Electrons between the atoms, as in an electride, count as an atom's unless the density has a maximum there.", "The values leave out spin–orbit coupling."], "values": {"mean_charges_e": {"Ti": 1.6, "Pt": -0.87, "Cu": 0.06}, "mean_basin_volumes_Å3": {"Ti": 9.0, "Pt": 18.5, "Cu": 11.6}}, "structure": {"cell": {"a": 8.434, "b": 3.778, "c": 5.93, "beta": 133.02}, "sites": [["Ti", "2a", 0, 0, 0], ["Pt", "4i", 0.4091, 0, 0.2013], ["Cu", "4i", 0.1945, 0, 0.5903]], "relaxed_in": "r²SCAN", "starting_structure": "a calculated one from the Alexandria database"}, "ground_state": {"method": "r²SCAN", "program": "our DFT code", "energy_above_hull_meV_per_atom": 92, "magnetic_order": "none"}, "run_times": {"this_property": ["Our DFT code, r²SCAN single point with Bader charges (5 atoms, 1,296 k-points): 51 s on 4 vCPUs (Intel Xeon)."]}}